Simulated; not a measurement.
{"formula": "Rh4IrIn5", "space_group": "P4/mmm", "property": "relaxed structure and formation energy", "method": {"name": "r²SCAN", "program": "dft", "known_error": "On alloys and other crystals with few anions or none in our tests, it missed measured formation enthalpies by 0.05 eV per atom and volumes by 1.5% on average. Its competing phases and elements may have used any of our builds. Put on one zero, their energies agreed within 0.13 meV per atom in nine of ten, but about one magnetic run in fifty ended in another state."}, "notes": ["A learned potential took the relaxation's first steps, and DFT finished it. No distortion of lower symmetry was looked for, except any that an order of spins or orbitals brings, so the crystal may be unstable against one.", "The values with spin–orbit coupling rest on a further run, with no atom moved. All the others leave it out.", "The hull is built from a list of measured and predicted phases of these elements, in the same method. Most of those were relaxed by a learned potential and then loosely by DFT, which in a few left the potential's cell as it was.", "In our tests the cohesive energies of 22 transition metals missed by 0.4 eV per atom on average, and a compound carries its elements' errors in proportion.", "The states at the Fermi level are averaged over about 0.1 eV.", "A label such as Rh1 counts that element's sites, in the structure's order.", "The formation energy is relative to fcc Rh, fcc Ir and tetragonal In.", "Our list of phases has no other structure of this formula, so none was compared."], "values": {"formation_energy_eV_per_atom": -0.445, "energy_above_hull_meV_per_atom": 16, "cohesive_energy_eV_per_atom": 4.53, "band_gap_eV": 0.0, "states_at_fermi_level_per_eV_per_atom": 0.3, "unenhanced_sommerfeld_coefficient_mJ_per_K2_per_mol_of_atoms": 0.72, "density_g_per_cm3": 11.85, "volume_Å3_per_atom": 16.51, "magnetic_order": "none", "formation_energy_with_spin_orbit_eV_per_atom": -0.44, "band_gap_with_spin_orbit_eV": 0.0, "states_at_fermi_level_with_spin_orbit_per_eV_per_atom": 0.31, "dimensions_of_bonding": 3, "is_polar": false, "nearest_neighbours_Å": {"Rh–In": 2.77, "Ir–In": 2.8}, "neighbours": {"Rh1": "8 In (4 at 2.77 and 4 at 2.78 Å) and 4 Rh at 3.13 Å", "Rh2": "8 In (4 at 2.77 and 4 at 2.78 Å) and 4 Rh at 3.13 Å", "Ir": "8 In at 2.80 Å and 4 Ir at 3.13 Å", "In1": "8 Rh at 2.77 Å and 4 In at 3.13 Å", "In2": "4 Rh at 2.78 Å, 4 Ir at 2.80 Å and 4 In at 3.13 Å", "In3": "8 Rh (4 at 2.77 and 4 at 2.78 Å) and 4 In at 3.13 Å"}, "shortest_distances_of_other_pairs_Å": {"Rh–Ir": 3.4}, "lowest_mixture_of_other_formulas": [{"formula": "RhIn", "space_group": "Pm-3m", "share_of_atoms": 0.6, "formation_energy_eV_per_atom": -0.515, "structure_is_from": "the Materials Project"}, {"formula": "Rh3Ir2In6", "space_group": "P-3m1", "share_of_atoms": 0.367, "formation_energy_eV_per_atom": -0.415, "structure_is_from": "our own calculations"}, {"formula": "Ir", "share_of_atoms": 0.033}], "energy_above_that_mixture_meV_per_atom": 16}, "structure": {"cell": {"a": 3.134, "c": 16.8}, "sites": [["Rh", "2g", 0, 0, 0.2023], ["Rh", "2g", 0, 0, 0.4009], ["Ir", "1a", 0, 0, 0], ["In", "1d", 0.5, 0.5, 0.5], ["In", "2h", 0.5, 0.5, 0.1021], ["In", "2h", 0.5, 0.5, 0.3012]], "relaxed_in": "r²SCAN", "before_relaxation": {"source": "a calculated one from the Alexandria database", "space_group": "P4/mmm", "cell": {"a": 3.15, "c": 17.119}, "sites": [["Rh", "2g", 0, 0, 0.2019], ["Rh", "2g", 0, 0, 0.4006], ["Ir", "1a", 0, 0, 0], ["In", "1d", 0.5, 0.5, 0.5], ["In", "2h", 0.5, 0.5, 0.1019], ["In", "2h", 0.5, 0.5, 0.3011]]}}, "notes_on_the_results": {"notes": ["No lower state came from starting with parallel spins. The first, coarse run had moments, which died in the relaxation."]}, "run_times": {"relaxation_and_ground_state": ["The learned potential PET-MAD, first guess at the structure, which DFT may not use (10 atoms): 13 s on 4 vCPUs (AMD EPYC).", "r²SCAN single point, 5 runs (10 atoms): from 9 s (256 k-points, light settings) to 15 s (256 k-points, spin-polarised, light settings) on 4 vCPUs (AMD EPYC), summing to 60 s.", "r²SCAN relaxation, 3 runs (10 atoms): from 11 s (484 k-points, 5 steps) to 18 s (256 k-points, spin-polarised, 7 steps) on 16 vCPUs (AMD EPYC), summing to 41 s.", "r²SCAN single point with band energies (10 atoms, 324 k-points, bands at 162 k-points): 9 s on 16 vCPUs (AMD EPYC).", "r²SCAN single point with density of states (10 atoms, 162 k-points, 1,296-point k-mesh for the density of states): 19 s on 4 vCPUs (AMD EPYC).", "r²SCAN+SOC single point with density of states (10 atoms, 162 k-points, 1,296-point k-mesh for the density of states): 26 s on 16 vCPUs (AMD EPYC).", "Together these used 26 vCPU-minutes."]}}